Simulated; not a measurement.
{"formula": "VCrP", "space_group": "P-62m", "property": "plasma frequency and Fermi velocity", "method": {"name": "r²SCAN", "program": "The DFT code and BoltzTraP2 26.3.1", "known_error": "In our tests on 28 metals, its plasma frequencies missed the measured ones by 13% in the median and were mostly too high, most of all in the magnets Fe and FeSn, at 1.7 and 2.6 times the measured."}, "notes": ["BoltzTraP2 interpolated the bands from 1160 irreducible k-points. The sums over the Fermi surface are at 300 K, without spin–orbit coupling. The plasma frequency is Drude's, unscreened. All electrons are taken to have one mean free path λ, which isn't calculated. Correlations that make electrons heavier are left out.", "These are the figures of the magnetic order that is given, and can change much with that order.", "The remaining notes are on the crystal's structure and ground state.", "r²SCAN puts the magnetic metals Cr, Fe and Co too low in energy beside many of their compounds, so one that has been made can seem unstable, most of all where that element is among its competing phases."], "caution": "The crystal's structure or ground state is in some doubt; see the notes after the results.", "values": {"plasma_frequency_eV": 2.39, "rms_fermi_velocity_1e5_m_per_s": 1.88, "resistivity_times_mean_free_path_1e-16_ohm_m2": 17.9, "lowest_plasma_frequency_eV": 1.43, "highest_plasma_frequency_eV": 3.61, "resistivity_times_mean_free_path_along_best_axis_1e-16_ohm_m2": 8.32, "resistivity_times_mean_free_path_along_worst_axis_1e-16_ohm_m2": 41.8}, "structure": {"cell": {"a": 6.25, "c": 3.142}, "sites": [["V", "3f", 0.4017, 0, 0], ["Cr", "3g", 0.7429, 0, 0.5], ["P", "1a", 0, 0, 0], ["P", "2d", "1/3", "2/3", 0.5]], "relaxed_in": "r²SCAN", "starting_structure": "a calculated one from the Open Quantum Materials Database"}, "ground_state": {"method": "r²SCAN", "program": "dft", "energy_above_hull_meV_per_atom": 17, "magnetic_order": "antiferromagnetic", "kind_of_order_is_decided_in_this_method": false}, "notes_on_the_results": {"notes": ["The plasma frequency is 1.43 eV in the ab plane and 3.61 along c, with a root mean square of 2.39. On their own k-mesh, these sums have 0.73 states per eV and atom at the Fermi level.", "The resistivity times λ is 41.8 × 10⁻¹⁶ Ω m² in the ab plane and 8.32 along c, with a harmonic mean of 17.9.", "The remaining notes are on the crystal's structure and ground state.", "The magnetic order is undecided, since the lowest states are too close to rank with confidence. DFT often gives a metal weak moments that the real one lacks, so this one's may not be real.", "In its magnetic order, a distortion shifts atoms by up to 0.03 Å, which is averaged out in the structure that is given."]}, "run_times": {"this_property": ["r²SCAN single point with band energies, 9 runs (18 atoms, 512 k-points, spin-polarised): from 42 s (bands at 72 k-points) to 2.1 min (bands at 320 k-points) on 16 vCPUs (AMD EPYC), summing to 15 min.", "BoltzTraP2, band interpolation and Boltzmann transport, 4 runs (18 atoms, 24 bands): from 6 s (429 irreducible k-points) to 15 s (1,160 irreducible k-points) on 4 vCPUs (AMD EPYC), summing to 35 s.", "Together these used 3.9 vCPU-hours."]}}